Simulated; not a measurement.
{"formula": "VIrGe", "space_group": "P-6m2", "property": "Bader charges", "method": {"name": "r²SCAN, with Bader's analysis of the density", "program": "our DFT code", "known_error": "In our tests on over 100 crystals, our DFT code's and VASP's mean charges of an element differed by 0.01 e in the median, and by about 0.3 e at most, in perchlorates, where our DFT code's match a calculation with all the electrons."}, "notes": ["A Bader charge is not an oxidation state: in a salt it's usually smaller, and in an alloy it also counts how the atoms share the space.", "Our own script averages the atoms' charges, and gives any maximum of the density on a bond between two like atoms of a non-metal or metalloid to those atoms.", "Electrons between the atoms, as in an electride, count as an atom's unless the density has a maximum there.", "The values leave out spin–orbit coupling.", "The remaining notes are on the crystal's structure and ground state.", "r²SCAN's large moments on V made several metals' volumes over 5% too large in our tests."], "caution": "The crystal's structure or ground state is in some doubt; see the notes after the results.", "structure": {"cell": {"a": 4.22, "c": 2.806}, "sites": [["V", "1a", 0, 0, 0], ["Ir", "1d", "1/3", "2/3", 0.5], ["Ge", "1f", "2/3", "1/3", 0.5]], "relaxed_in": "r²SCAN", "starting_structure": "a calculated one from the Alexandria database"}, "values": {"mean_charges_e": {"V": 1.16, "Ir": -1.17, "Ge": 0.01}, "mean_basin_volumes_Å3": {"V": 10.1, "Ir": 19.1, "Ge": 14.1}}, "ground_state": {"method": "r²SCAN", "program": "our DFT code", "energy_above_hull_meV_per_atom": 119, "magnetic_order": "antiferromagnetic"}, "notes_on_the_results": {"notes": ["The remaining notes are on the crystal's structure and ground state.", "The crystal lies 119 meV per atom above another structure of this formula, one from Alexandria in space group F-43m.", "Only some starts reach its moments, and DFT often gives such a metal moments that the real one lacks, so this one's may not be real."]}, "run_times": {"this_property": ["Our DFT code, r²SCAN single point with Bader charges (6 atoms, 1,296 k-points, spin-polarised): 2.0 min on 4 vCPUs (Intel Xeon)."]}}